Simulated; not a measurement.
{"material": "amorphous SiO₂/largely crystalline HfO₂ with an oxide layer of 50% Ge and 50% La", "family": "dipole layers between amorphous silica and largely crystalline hafnia", "design": {"dopant": "Ge", "codopant": "La", "share": 50}, "added_cations_1e14_per_cm2": {"Ge": 3.63, "La": 3.63}, "method": "Learned potentials made this structure. NEP89 quenched the two films, and PET-MAD relaxed them, and then, with every mass set to 25 u, melted the middle of the stack at 5000 K, held it at 3200 K for 4.5 ps, cooled it to 1400 K in 9 ps and then to 100 K, and relaxed it. r²SCAN at 500 eV (PAW, Γ point, dipole correction) then relaxed it for up to 12 steps, towards 0.12 eV/Å. Atoms tagged 0 stayed where the potentials put them, and those tagged 2 moved as one body. The undoped stacks' and crystalline oxides' values were calculated beforehand in the DFT code, with the same PAW files. A threshold shift is the vacuum step of a blank, which is the same stack with a layer of HfO₂, less this stack's.", "check_against_measurements": "This method missed its check: for six elements, differences between mean shifts were 0.32 V off, where 0.25 was allowed and predicting no change gives 0.44. That supports a large change's direction, and not its size. The other quantities are unchecked. No measured shift was compared for Ge.", "limits": "There is no silicon channel, gate metal or fixed charge, and the layer was put at the interface by hand. The potentials have no explicit long-range electrostatics. PET-MAD's energies favour large dipoles more than r²SCAN's do, so it probably exaggerates differences between layers. The slab's free faces can set its gap. The melt's height is fixed by an assumed volume for each oxide, which the added thickness mostly repeats.", "note": "This is one small glass. Its step scatters from glass to glass by 0.6 to 1.2 V, depending on the layer, so only the mean of many is a prediction. A state's shares are as the DFT code divides it among the atoms, and another division would give other shares.", "zero_of_the_shifts": "The blank only adds HfO₂ to HfO₂, which should shift nothing, yet its vacuum step lies 0.26 ± 0.05 V from that of the stack with no layer, for an unknown cause. So the zero of these shifts is unsure by about that much, and those from the blank were mostly more negative than the measured ones.", "threshold_shift_of_all_cells_V": {"mean": -0.325, "standard_error": 0.071, "cells": 128, "mean_from_the_stack_with_no_layer": -0.06}, "r2SCAN": {"vacuum_step_hafnia_less_silica_eV": -2.262, "slab_gap_eV": 3.158, "highest_filled_state_shares": {"O": 0.94, "Si": 0.02, "Hf": 0.0, "Ge": 0.0, "La": 0.03}, "lowest_empty_state_shares": {"O": 0.55, "Si": 0.02, "Hf": 0.12, "Ge": 0.23, "La": 0.07}, "threshold_shift_V": 0.404, "largest_force_left_eV_per_angstrom": 0.362, "dopants": {"Ge": {"effective_coordination_number": 3.94, "oxygen_bond_angstrom": 1.758, "share_of_its_oxygens_on_Si": 0.21, "share_of_its_oxygens_on_Hf": 0.5}, "La": {"effective_coordination_number": 4.64, "oxygen_bond_angstrom": 2.403, "share_of_its_oxygens_on_Si": 0.63, "share_of_its_oxygens_on_Hf": 0.37}}, "Si_O_Si_bridges": 41, "oxygens_on_one_Si": 14, "O_O_bonds": 0}, "structure_from_the_learned_potentials": {"cell_angstrom": [10.5, 10.5, 30.0], "elements": "O O Si O Si O O O O O Si Si O O O O O O O Si O O Si O O O O O Si O O O O Si O Si O Si O O Si O O O Si O O O Si O Si Si Si Si Si O O O O O O O O O Si Si Si Si O Si O Si Hf O O O Hf Hf O O O O O O Hf Hf O O O O O O O O O O O O O O O Hf Hf O O Hf Hf O O Hf Hf O O O Hf O O Hf Hf Hf O Hf O O O O O Hf O O Hf Hf O Hf O O O O Hf Hf O O Hf Hf Ge O O O O O La Ge Ge O O La La La O O O O O Ge O O", "tags": "0001001101111000001110110011010100000101011001001011111111001111100000001122122121212221211112212222221121111222212211221121211222112111121211121111111111111111111111", "positions_angstrom": [[3.497, 2.172, 6.58], [4.709, 10.22, 8.907], [0.591, 2.062, 8.942], [7.396, 2.586, 9.482], [2.102, 1.363, 6.59], [1.678, 7.81, 5.482], [0.948, 1.963, 10.518], [2.688, 3.727, 11.588], [9.574, 1.588, 8.598], [8.565, 0.773, 10.901], [6.718, 3.922, 10.005], [9.184, 4.991, 11.778], [5.354, 3.893, 11.019], [1.025, 2.388, 5.925], [9.637, 4.157, 6.673], [4.038, 8.484, 6.134], [7.383, 0.137, 8.549], [5.687, 0.768, 6.74], [4.301, 5.599, 12.742], [3.95, 4.686, 11.393], [9.807, 6.149, 10.805], [10.448, 8.305, 9.215], [4.609, 0.934, 10.018], [7.75, 4.555, 11.085], [1.365, 6.654, 7.863], [8.922, 6.267, 8.294], [8.317, 8.124, 10.586], [2.347, 7.973, 10.144], [2.509, 8.99, 6.24], [7.535, 9.737, 12.544], [2.26, 10.498, 5.715], [3.328, 0.756, 10.942], [4.19, 7.248, 8.511], [8.236, 1.189, 9.417], [9.948, 6.637, 5.947], [6.011, 10.142, 7.881], [7.526, 5.428, 6.253], [3.795, 7.234, 10.059], [5.747, 3.474, 6.655], [3.553, 8.7, 16.048], [4.978, 2.168, 7.195], [8.967, 7.742, 13.299], [10.279, 9.481, 11.954], [4.911, 2.234, 8.838], [9.001, 5.64, 6.802], [4.691, 7.726, 11.318], [5.216, 6.1, 6.615], [1.629, 1.094, 8.139], [1.216, 3.052, 11.684], [0.963, 3.523, 8.302], [4.193, 7.317, 12.864], [9.309, 7.198, 9.657], [5.687, 1.186, 16.207], [1.175, 3.358, 14.511], [8.807, 8.781, 12.078], [3.544, 5.648, 10.204], [2.784, 8.001, 13.124], [1.272, 2.363, 13.164], [6.573, 4.87, 8.708], [2.074, 9.091, 7.793], [7.374, 1.952, 12.916], [5.927, 0.844, 11.004], [10.397, 3.936, 11.626], [1.314, 1.607, 17.387], [7.274, 0.71, 11.925], [6.244, 4.941, 7.101], [4.938, 7.596, 7.143], [1.471, 7.997, 8.788], [6.199, 8.6, 7.415], [1.042, 6.544, 6.264], [1.518, 5.007, 5.98], [0.704, 3.779, 6.7], [9.92, 8.892, 20.398], [4.652, 3.319, 18.959], [6.355, 6.411, 22.702], [9.855, 3.888, 22.513], [6.197, 4.05, 20.221], [8.105, 5.296, 22.995], [8.101, 9.175, 24.448], [2.507, 9.648, 18.587], [6.355, 3.887, 22.511], [8.736, 6.115, 16.835], [2.854, 6.411, 22.704], [1.231, 7.243, 16.987], [4.604, 5.297, 22.994], [1.103, 0.048, 22.98], [8.108, 6.736, 24.515], [0.924, 2.461, 20.416], [9.854, 1.168, 22.694], [6.766, 1.7, 17.39], [8.182, 10.281, 20.787], [8.941, 2.577, 19.112], [4.493, 4.834, 20.917], [4.602, 9.176, 24.452], [4.605, 6.736, 24.518], [10.024, 4.927, 18.755], [6.352, 9.139, 22.499], [4.603, 3.922, 24.464], [9.855, 6.414, 22.693], [4.602, 1.48, 24.509], [9.855, 9.142, 22.497], [6.355, 7.886, 24.085], [1.22, 6.282, 19.017], [4.784, 7.758, 20.585], [2.854, 9.137, 22.498], [3.342, 3.289, 17.124], [9.929, 3.762, 20.406], [1.143, 10.15, 20.899], [8.099, 4.922, 20.685], [1.103, 5.296, 22.993], [9.855, 7.884, 24.08], [1.105, 3.922, 24.465], [1.104, 1.48, 24.511], [2.243, 4.354, 18.509], [2.854, 7.885, 24.086], [2.854, 1.163, 22.693], [1.174, 5.003, 20.797], [1.298, 0.838, 19.234], [9.854, 2.63, 24.093], [6.354, 2.629, 24.091], [4.609, 10.349, 20.767], [5.02, 1.206, 19.163], [8.103, 3.922, 24.467], [3.079, 7.203, 18.757], [2.853, 3.887, 22.51], [9.978, 10.296, 18.948], [1.284, 7.64, 20.589], [4.603, 0.047, 22.979], [1.1, 6.735, 24.515], [6.354, 1.164, 22.697], [8.146, 0.774, 18.782], [2.844, 3.637, 20.324], [8.104, 1.48, 24.513], [3.034, 8.659, 20.43], [7.925, 7.765, 20.093], [6.913, 4.633, 15.729], [6.367, 10.103, 18.805], [1.103, 9.175, 24.451], [8.48, 6.282, 18.768], [8.104, 0.05, 22.98], [5.974, 7.33, 16.726], [4.341, 4.904, 16.622], [6.333, 8.931, 20.456], [2.854, 2.629, 24.089], [5.925, 5.556, 16.817], [9.118, 1.006, 16.847], [4.301, 1.35, 17.16], [2.512, 3.122, 15.372], [8.718, 5.062, 13.322], [0.842, 10.372, 14.986], [10.038, 6.684, 14.842], [0.222, 1.006, 16.081], [2.579, 8.257, 17.392], [6.638, 5.21, 18.464], [5.609, 2.236, 15.038], [6.5, 3.838, 13.535], [8.667, 3.481, 16.798], [1.768, 10.096, 12.526], [6.571, 2.087, 20.084], [5.912, 10.1, 15.777], [10.068, 7.497, 18.922], [10.409, 2.67, 15.349], [3.099, 1.67, 19.73], [5.236, 8.494, 15.606], [0.865, 4.898, 14.318], [5.296, 7.723, 14.025]]}, "structure_after_r2SCAN": {"cell_angstrom": [10.5, 10.5, 30.0], "elements": "O O Si O Si O O O O O Si Si O O O O O O O Si O O Si O O O O O Si O O O O Si O Si O Si O O Si O O O Si O O O Si O Si Si Si Si Si O O O O O O O O O Si Si Si Si O Si O Si Hf O O O Hf Hf O O O O O O Hf Hf O O O O O O O O O O O O O O O Hf Hf O O Hf Hf O O Hf Hf O O O Hf O O Hf Hf Hf O Hf O O O O O Hf O O Hf Hf O Hf O O O O Hf Hf O O Hf Hf Ge O O O O O La Ge Ge O O La La La O O O O O Ge O O", "tags": "0001001101111000001110110011010100000101011001001011111111001111100000001122122121212221211112212222221121111222212211221121211222112111121211121111111111111111111111", "positions_angstrom": [[3.497, 2.172, 6.58], [4.709, 10.22, 8.907], [0.591, 2.062, 8.942], [7.39, 2.563, 9.371], [2.102, 1.363, 6.59], [1.678, 7.81, 5.482], [0.96, 1.89, 10.497], [2.829, 3.571, 11.559], [9.574, 1.588, 8.598], [8.558, 0.842, 10.924], [6.787, 3.894, 9.947], [9.342, 4.917, 11.673], [5.453, 3.87, 10.953], [1.025, 2.388, 5.925], [9.637, 4.157, 6.673], [4.038, 8.484, 6.134], [7.383, 0.137, 8.549], [5.687, 0.768, 6.74], [4.398, 5.46, 12.67], [4.016, 4.594, 11.312], [9.935, 6.094, 10.726], [10.448, 8.305, 9.215], [4.626, 0.941, 10.001], [7.902, 4.434, 11.004], [1.365, 6.654, 7.863], [8.922, 6.267, 8.294], [8.291, 7.976, 10.599], [2.359, 7.95, 10.152], [2.509, 8.99, 6.24], [7.521, 9.662, 12.466], [2.26, 10.498, 5.715], [3.353, 0.747, 10.924], [4.19, 7.248, 8.511], [8.236, 1.189, 9.417], [9.948, 6.637, 5.947], [6.011, 10.142, 7.881], [7.526, 5.428, 6.253], [3.789, 7.158, 10.031], [5.747, 3.474, 6.655], [4.031, 8.36, 15.866], [4.978, 2.168, 7.195], [8.934, 7.67, 13.338], [10.243, 9.344, 11.856], [4.911, 2.234, 8.838], [9.001, 5.64, 6.802], [4.8, 7.589, 11.212], [5.216, 6.1, 6.615], [1.629, 1.094, 8.139], [1.354, 2.921, 11.662], [0.963, 3.523, 8.302], [4.367, 7.163, 12.76], [9.335, 7.167, 9.641], [5.974, 0.833, 16.02], [1.317, 2.967, 14.539], [8.788, 8.664, 12.08], [3.494, 5.576, 10.177], [2.976, 7.841, 13.074], [1.435, 2.152, 13.09], [6.573, 4.87, 8.708], [2.074, 9.091, 7.793], [7.345, 1.823, 13.034], [5.944, 0.87, 11.0], [10.616, 3.925, 11.649], [1.606, 0.727, 17.068], [7.271, 0.661, 11.932], [6.244, 4.941, 7.101], [4.938, 7.596, 7.143], [1.471, 7.997, 8.788], [6.199, 8.6, 7.415], [1.042, 6.544, 6.264], [1.518, 5.007, 5.98], [0.704, 3.779, 6.7], [10.393, 8.314, 20.107], [5.121, 2.76, 18.61], [6.82, 5.741, 22.403], [10.32, 3.218, 22.213], [6.643, 3.457, 19.913], [8.57, 4.626, 22.695], [8.566, 8.505, 24.149], [3.036, 9.069, 18.376], [6.82, 3.216, 22.211], [8.957, 5.781, 16.68], [3.32, 5.74, 22.405], [1.668, 6.801, 16.703], [5.069, 4.626, 22.695], [1.568, -0.622, 22.681], [8.573, 6.066, 24.215], [1.349, 1.882, 20.009], [10.319, 0.497, 22.395], [7.129, 1.268, 17.126], [8.612, 9.69, 20.514], [9.299, 2.052, 18.806], [4.95, 4.204, 20.627], [5.067, 8.506, 24.153], [5.07, 6.065, 24.218], [10.464, 4.351, 18.415], [6.817, 8.469, 22.2], [5.068, 3.252, 24.164], [10.32, 5.743, 22.393], [5.067, 0.81, 24.21], [10.32, 8.472, 22.198], [6.82, 7.215, 23.786], [1.704, 5.693, 18.67], [5.294, 7.115, 20.252], [3.32, 8.466, 22.199], [4.118, 2.97, 16.672], [10.386, 3.175, 20.079], [1.609, 9.524, 20.61], [8.558, 4.325, 20.415], [1.568, 4.626, 22.694], [10.32, 7.214, 23.78], [1.57, 3.252, 24.166], [1.569, 0.809, 24.212], [2.776, 3.858, 18.182], [3.32, 7.215, 23.786], [3.318, 0.493, 22.394], [1.614, 4.398, 20.488], [1.797, 0.219, 18.938], [10.319, 1.959, 23.793], [6.819, 1.958, 23.792], [5.073, 9.696, 20.491], [5.422, 0.618, 18.905], [8.568, 3.252, 24.168], [3.568, 6.611, 18.42], [3.318, 3.216, 22.21], [10.409, 9.756, 18.72], [1.786, 7.003, 20.275], [5.068, -0.623, 22.679], [1.564, 6.065, 24.215], [6.819, 0.493, 22.397], [8.556, 0.214, 18.507], [3.289, 3.068, 19.965], [8.569, 0.81, 24.214], [3.531, 8.005, 20.144], [8.421, 7.192, 19.929], [7.34, 4.228, 15.53], [6.803, 9.54, 18.493], [1.568, 8.504, 24.152], [8.935, 5.73, 18.625], [8.569, -0.62, 22.68], [6.535, 7.097, 16.417], [4.854, 4.777, 16.339], [6.793, 8.345, 20.15], [3.319, 1.959, 23.789], [6.49, 5.325, 16.599], [9.348, 0.287, 16.596], [4.637, 0.722, 17.0], [2.712, 2.837, 15.317], [8.838, 5.018, 13.197], [0.949, 9.709, 14.64], [10.181, 6.534, 14.78], [0.437, 0.286, 15.842], [3.062, 7.735, 17.126], [7.038, 4.788, 18.252], [5.537, 2.171, 15.227], [6.674, 3.865, 13.362], [9.036, 2.992, 16.554], [1.827, 9.839, 12.319], [6.973, 1.496, 19.83], [6.283, 9.881, 15.316], [10.529, 6.925, 18.654], [10.669, 1.998, 15.24], [3.568, 1.095, 19.565], [5.688, 8.23, 15.344], [0.731, 4.445, 14.576], [5.613, 7.462, 13.78]]}, "run_times": ["melt and quench of 2 cells with the learned potential PET-MAD, 64 runs (166 atoms): 2,904 to 7,029 s each on 4 vCPUs (AMD EPYC, Intel Xeon).", "r²SCAN relaxation, 128 runs (166 atoms): 100 to 1,535 s each on 16 vCPUs (AMD EPYC, Intel Xeon).", "HSE06 single point, 4 runs (166 atoms): 404 to 807 s each on 16 vCPUs (AMD EPYC, Intel Xeon)."]}